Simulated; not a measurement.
{"material": "amorphous SiO₂/largely crystalline HfO₂ with an oxide layer of Y", "family": "dipole layers between amorphous silica and largely crystalline hafnia", "design": {"dopant": "Y", "codopant": null, "share": 50}, "added_cations_1e14_per_cm2": {"Y": 7.26}, "method": "Learned potentials made this structure. NEP89 quenched the two films, and PET-MAD relaxed them, and then, with every mass set to 25 u, melted the middle of the stack at 5000 K, held it at 3200 K for 4.5 ps, cooled it to 1400 K in 9 ps and then to 100 K, and relaxed it. r²SCAN at 500 eV (PAW, Γ point, dipole correction) then relaxed it for up to 12 steps, towards 0.12 eV/Å. Atoms tagged 0 stayed where the potentials put them, and those tagged 2 moved as one body. The undoped stacks' and crystalline oxides' values were calculated beforehand in the DFT code, with the same PAW files. A threshold shift is the vacuum step of a blank, which is the same stack with a layer of HfO₂, less this stack's.", "check_against_measurements": "This method missed its check: for six elements, differences between mean shifts were 0.32 V off, where 0.25 was allowed and predicting no change gives 0.44. That supports a large change's direction, and not its size. The other quantities are unchecked. Measured with Y alone, in other stacks: −0.14 V for 0.1 nm of its oxide, and −0.22 V for 0.7 nm (Zheng et al., IEEE Transactions on Electron Devices, 2022).", "limits": "There is no silicon channel, gate metal or fixed charge, and the layer was put at the interface by hand. The potentials have no explicit long-range electrostatics. PET-MAD's energies favour large dipoles more than r²SCAN's do, so it probably exaggerates differences between layers. The slab's free faces can set its gap. The melt's height is fixed by an assumed volume for each oxide, which the added thickness mostly repeats.", "note": "This is one small glass. Its step scatters from glass to glass by 0.6 to 1.2 V, depending on the layer, so only the mean of many is a prediction. A state's shares are as the DFT code divides it among the atoms, and another division would give other shares.", "zero_of_the_shifts": "The blank only adds HfO₂ to HfO₂, which should shift nothing, yet its vacuum step lies 0.26 ± 0.05 V from that of the stack with no layer, for an unknown cause. So the zero of these shifts is unsure by about that much, and those from the blank were mostly more negative than the measured ones.", "threshold_shift_of_all_cells_V": {"mean": -0.468, "standard_error": 0.07, "cells": 128, "mean_from_the_stack_with_no_layer": -0.203}, "r2SCAN": {"vacuum_step_hafnia_less_silica_eV": -0.251, "slab_gap_eV": 4.041, "highest_filled_state_shares": {"O": 0.96, "Si": 0.0, "Hf": 0.04, "Y": 0.0}, "lowest_empty_state_shares": {"O": 0.61, "Si": 0.13, "Hf": 0.1, "Y": 0.15}, "threshold_shift_V": -0.776, "largest_force_left_eV_per_angstrom": 0.152, "dopants": {"Y": {"effective_coordination_number": 4.94, "oxygen_bond_angstrom": 2.241, "share_of_its_oxygens_on_Si": 0.48, "share_of_its_oxygens_on_Hf": 0.64}}, "Si_O_Si_bridges": 38, "oxygens_on_one_Si": 20, "O_O_bonds": 0}, "structure_from_the_learned_potentials": {"cell_angstrom": [10.5, 10.5, 29.0], "elements": "O Si O Si O O O O O O Si O Si O O O O Si O Si O O O Si O O Si O O O O Si Si Si O O Si O Si O O O O O O O Si Si Si O Si O Si Si O Si O O O O Si O Si Si O O O O O O Si O O Hf O O O O O O O Hf O O Hf O O Hf Hf Hf Hf O O O O O Hf O O O O O Hf O Hf Hf Hf O Hf O Hf Hf O O O Hf O Hf Hf O O O O Hf O O O O O O Hf O O Hf O O Hf O O Hf Hf O O O O O Y Y Y Y Y O O O Y O Y O Y O O O O O", "tags": "10001100010110110101101110011001111100011100111000100111100001000000010011211212221112221112221121211221212112211211211221221222211222112112221111111111111111111111", "positions_angstrom": [[3.152, 2.387, 10.862], [8.499, 0.38, 6.383], [6.005, 5.307, 7.976], [9.253, 5.872, 6.918], [3.716, 6.508, 15.561], [6.84, 3.882, 10.03], [2.183, 1.842, 8.164], [8.112, 10.235, 7.827], [0.698, 2.908, 6.244], [6.455, 8.75, 8.838], [9.8, 2.844, 7.091], [10.477, 6.194, 10.241], [1.963, 2.363, 9.777], [5.594, 0.103, 7.357], [1.683, 9.183, 12.115], [6.17, 0.258, 12.995], [1.512, 9.627, 7.833], [6.389, 7.747, 10.092], [10.091, 1.973, 8.427], [9.273, 7.188, 9.755], [4.309, 4.333, 9.503], [7.318, 10.379, 5.371], [6.391, 0.48, 10.063], [4.225, 5.566, 10.546], [6.506, 2.883, 12.409], [7.854, 5.862, 6.086], [1.434, 7.113, 6.069], [3.406, 0.201, 14.195], [2.698, 8.513, 9.806], [1.994, 0.681, 5.804], [9.397, 4.352, 7.457], [0.798, 8.605, 13.408], [1.006, 3.433, 15.299], [1.095, 5.102, 10.742], [0.568, 10.046, 14.197], [5.011, 6.87, 9.948], [5.011, 2.874, 6.168], [5.503, 6.865, 5.868], [4.252, 7.87, 5.876], [7.745, 6.874, 10.311], [4.084, 10.136, 11.362], [1.058, 1.19, 10.587], [9.069, 6.907, 8.182], [4.816, 9.271, 5.16], [9.647, 8.714, 10.033], [3.764, 7.636, 12.262], [6.735, 4.235, 11.647], [2.5, 8.381, 8.224], [2.096, 2.129, 6.56], [8.59, 2.023, 6.361], [3.124, 8.774, 11.379], [5.71, 4.23, 5.587], [5.738, 3.947, 8.852], [7.115, 5.077, 15.632], [8.012, 5.031, 12.306], [5.774, 10.249, 11.526], [1.649, 2.596, 14.121], [1.685, 7.072, 7.689], [0.053, 6.23, 5.95], [9.991, 10.393, 6.077], [1.025, 9.971, 6.303], [5.281, 5.173, 11.804], [6.66, 10.376, 8.539], [6.28, 5.552, 6.375], [3.852, 8.416, 7.343], [5.303, 1.534, 5.286], [3.381, 3.003, 6.134], [5.571, 2.79, 7.713], [1.128, 8.597, 5.474], [1.203, 3.824, 9.749], [5.718, 0.02, 5.734], [2.946, 6.941, 5.383], [4.868, 3.501, 18.05], [1.826, 6.096, 16.203], [6.343, 9.187, 22.02], [5.827, 1.064, 16.242], [1.238, 5.547, 20.028], [6.34, 3.94, 22.021], [10.255, 2.773, 19.175], [8.093, 3.614, 23.832], [8.092, 8.865, 23.833], [4.59, 5.054, 22.315], [2.795, 8.544, 19.481], [1.337, 10.458, 16.819], [9.732, 0.917, 19.648], [9.841, 9.188, 22.016], [1.099, 1.172, 23.78], [8.091, 10.303, 22.307], [9.006, 3.106, 17.617], [9.841, 0.416, 15.762], [9.708, 6.015, 19.615], [9.844, 1.214, 21.826], [4.593, 1.172, 23.779], [2.839, 3.941, 22.022], [2.635, 5.726, 10.849], [3.681, 9.087, 16.959], [4.593, 10.302, 22.308], [5.505, 10.381, 19.267], [1.09, 3.612, 23.84], [9.309, 5.103, 17.849], [8.151, 10.21, 20.157], [6.342, 6.464, 21.83], [2.841, 7.718, 23.411], [8.137, 5.042, 20.24], [2.841, 2.465, 23.407], [2.462, 10.211, 18.53], [9.842, 2.468, 23.408], [6.572, 5.898, 16.968], [5.006, 7.473, 16.915], [1.087, 8.865, 23.834], [1.092, 5.052, 22.314], [9.632, 5.659, 13.304], [0.474, 4.98, 14.869], [2.844, 1.218, 21.819], [7.275, 2.679, 18.615], [3.092, 6.669, 19.764], [4.587, 3.612, 23.835], [6.754, 8.859, 19.334], [2.497, 9.6, 15.406], [9.845, 3.937, 22.021], [8.085, 1.175, 23.777], [7.697, 3.61, 15.992], [1.098, 6.424, 23.783], [1.09, 10.304, 22.306], [8.597, 7.59, 19.072], [2.846, 6.468, 21.827], [2.84, 9.192, 22.025], [9.841, 6.464, 21.83], [8.094, 6.424, 23.785], [5.955, 4.738, 14.57], [5.573, 1.592, 18.118], [6.34, 1.214, 21.821], [4.593, 8.862, 23.833], [6.343, 7.716, 23.412], [8.267, 1.056, 14.782], [8.882, 9.174, 15.742], [9.842, 7.72, 23.409], [4.306, 5.006, 20.178], [5.309, 7.273, 19.03], [6.34, 2.467, 23.405], [8.094, 5.054, 22.312], [4.592, 6.421, 23.789], [3.411, 1.448, 18.534], [6.711, 8.738, 17.346], [1.952, 3.986, 16.554], [10.11, 7.58, 13.062], [6.227, 4.906, 19.115], [4.867, 6.525, 13.711], [10.33, 0.069, 9.31], [2.38, 1.262, 12.549], [8.824, 7.333, 16.847], [0.964, 0.026, 19.888], [0.504, 7.174, 17.112], [5.799, 7.919, 15.046], [6.542, 2.369, 14.417], [0.536, 4.758, 12.218], [6.823, 9.832, 15.178], [8.34, 5.993, 15.014], [2.846, 3.645, 18.638], [10.31, 2.574, 16.007], [1.755, 7.864, 14.537], [9.206, 0.861, 17.669], [6.274, 8.688, 11.426], [3.012, 5.936, 17.916]]}, "structure_after_r2SCAN": {"cell_angstrom": [10.5, 10.5, 29.0], "elements": "O Si O Si O O O O O O Si O Si O O O O Si O Si O O O Si O O Si O O O O Si Si Si O O Si O Si O O O O O O O Si Si Si O Si O Si Si O Si O O O O Si O Si Si O O O O O O Si O O Hf O O O O O O O Hf O O Hf O O Hf Hf Hf Hf O O O O O Hf O O O O O Hf O Hf Hf Hf O Hf O Hf Hf O O O Hf O Hf Hf O O O O Hf O O O O O O Hf O O Hf O O Hf O O Hf Hf O O O O O Y Y Y Y Y O O O Y O Y O Y O O O O O", "tags": "10001100010110110101101110011001111100011100111000100111100001000000010011211212221112221112221121211221212112211211211221221222211222112112221111111111111111111111", "positions_angstrom": [[3.201, 2.353, 10.789], [8.499, 0.38, 6.383], [6.005, 5.307, 7.976], [9.253, 5.872, 6.918], [3.635, 7.222, 15.237], [6.864, 3.85, 9.991], [2.183, 1.842, 8.164], [8.112, 10.235, 7.827], [0.698, 2.908, 6.244], [6.473, 8.745, 8.82], [9.8, 2.844, 7.091], [10.49, 6.191, 10.209], [1.983, 2.365, 9.751], [5.594, 0.103, 7.357], [1.688, 9.096, 11.975], [6.247, 0.233, 12.932], [1.512, 9.627, 7.833], [6.402, 7.732, 10.06], [10.091, 1.973, 8.427], [9.285, 7.19, 9.747], [4.31, 4.34, 9.49], [7.318, 10.379, 5.371], [6.414, 0.469, 10.055], [4.224, 5.592, 10.509], [6.314, 2.855, 12.323], [7.854, 5.862, 6.086], [1.434, 7.113, 6.069], [3.503, 0.032, 13.96], [2.746, 8.479, 9.773], [1.994, 0.681, 5.804], [9.397, 4.352, 7.457], [0.684, 8.669, 13.234], [1.201, 3.573, 15.071], [1.112, 5.087, 10.678], [0.589, 10.201, 13.814], [5.02, 6.877, 9.884], [5.011, 2.874, 6.168], [5.503, 6.865, 5.868], [4.252, 7.87, 5.876], [7.76, 6.866, 10.308], [4.122, 10.103, 11.289], [1.056, 1.229, 10.581], [9.069, 6.907, 8.182], [4.816, 9.271, 5.16], [9.658, 8.712, 10.013], [3.782, 7.602, 12.188], [6.702, 4.189, 11.6], [2.5, 8.381, 8.224], [2.096, 2.129, 6.56], [8.59, 2.023, 6.361], [3.15, 8.755, 11.326], [5.71, 4.23, 5.587], [5.738, 3.947, 8.852], [7.186, 5.119, 15.464], [8.014, 4.916, 12.253], [5.796, 10.224, 11.489], [1.974, 2.778, 13.942], [1.685, 7.072, 7.689], [0.053, 6.23, 5.95], [9.991, 10.393, 6.077], [1.025, 9.971, 6.303], [5.317, 5.212, 11.732], [6.66, 10.376, 8.539], [6.28, 5.552, 6.375], [3.852, 8.416, 7.343], [5.303, 1.534, 5.286], [3.381, 3.003, 6.134], [5.571, 2.79, 7.713], [1.128, 8.597, 5.474], [1.247, 3.833, 9.666], [5.718, 0.02, 5.734], [2.946, 6.941, 5.383], [5.163, 3.504, 17.711], [1.891, 6.252, 16.011], [6.672, 9.227, 21.6], [6.014, 1.05, 16.08], [1.596, 5.496, 19.585], [6.67, 3.98, 21.602], [10.518, 2.842, 18.783], [8.423, 3.654, 23.412], [8.422, 8.906, 23.413], [4.92, 5.095, 21.895], [2.763, 8.52, 19.027], [1.575, 10.329, 16.494], [10.013, 0.997, 19.3], [10.171, 9.228, 21.597], [1.429, 1.212, 23.36], [8.421, 10.343, 21.887], [9.188, 3.134, 17.299], [10.028, 0.462, 15.468], [10.063, 6.08, 19.158], [10.174, 1.254, 21.406], [4.923, 1.212, 23.359], [3.169, 3.982, 21.602], [2.633, 5.737, 10.798], [4.054, 9.317, 16.762], [4.923, 10.342, 21.888], [5.619, 10.391, 19.163], [1.42, 3.652, 23.42], [9.35, 5.12, 17.481], [8.416, 10.27, 19.764], [6.672, 6.505, 21.41], [3.171, 7.758, 22.992], [8.525, 5.056, 19.857], [3.171, 2.505, 22.987], [2.705, 10.287, 18.189], [10.172, 2.508, 22.988], [6.719, 5.96, 16.812], [5.163, 7.578, 16.769], [1.417, 8.905, 23.414], [1.421, 5.093, 21.894], [9.651, 5.692, 13.142], [0.585, 5.097, 14.676], [3.174, 1.258, 21.4], [7.514, 2.654, 18.386], [3.393, 6.757, 19.393], [4.917, 3.652, 23.416], [6.974, 8.892, 19.182], [2.784, 9.337, 15.189], [10.175, 3.977, 21.601], [8.414, 1.215, 23.357], [7.785, 3.646, 15.754], [1.428, 6.465, 23.364], [1.42, 10.344, 21.887], [8.748, 7.605, 18.831], [3.176, 6.508, 21.408], [3.17, 9.233, 21.605], [10.171, 6.504, 21.41], [8.423, 6.464, 23.365], [5.93, 4.825, 14.498], [5.765, 1.586, 17.941], [6.67, 1.255, 21.401], [4.923, 8.902, 23.413], [6.672, 7.756, 22.992], [8.404, 1.109, 14.574], [9.098, 9.195, 15.489], [10.172, 7.76, 22.989], [4.61, 5.028, 19.774], [5.41, 7.452, 18.857], [6.67, 2.507, 22.985], [8.423, 5.094, 21.892], [4.922, 6.462, 23.369], [3.629, 1.557, 18.248], [6.912, 8.798, 17.175], [2.131, 4.167, 16.316], [10.017, 7.628, 12.807], [6.585, 4.809, 18.85], [5.058, 6.653, 13.563], [10.314, 0.096, 9.35], [2.416, 1.242, 12.488], [8.832, 7.394, 16.631], [1.235, 0.118, 19.548], [0.584, 7.012, 17.207], [6.112, 7.875, 14.917], [6.606, 2.371, 14.326], [0.53, 4.682, 12.12], [7.014, 9.853, 15.004], [8.403, 6.015, 14.804], [3.153, 3.734, 18.366], [10.515, 2.641, 15.685], [1.416, 7.884, 14.483], [9.434, 0.908, 17.349], [6.283, 8.648, 11.414], [3.445, 6.122, 17.456]]}, "run_times": ["melt and quench of 2 cells with the learned potential PET-MAD, 64 runs (164 atoms): 2,638 to 8,267 s each on 4 vCPUs (AMD EPYC, Intel Xeon).", "r²SCAN relaxation, 128 runs (164 atoms): 107 to 719 s each on 16 vCPUs (AMD EPYC, Intel Xeon).", "HSE06 single point, 4 runs (164 atoms): 399 to 619 s each on 16 vCPUs (AMD EPYC, Intel Xeon)."]}